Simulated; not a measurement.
{"formula": "La4Ni2InGe4", "space_group": "C2/m", "property": "plasma frequency and Fermi velocity", "method": {"name": "r²SCAN", "program": "The DFT code and BoltzTraP2 26.3.1", "known_error": "In our tests on 28 metals, its plasma frequencies missed the measured ones by 13% in the median and were mostly too high, most of all in the magnets Fe and FeSn, at 1.7 and 2.6 times the measured."}, "notes": ["BoltzTraP2 interpolated the bands from 1886 irreducible k-points. The sums over the Fermi surface are at 300 K, without spin–orbit coupling. The plasma frequency is Drude's, unscreened. All electrons are taken to have one mean free path λ, which isn't calculated. Correlations that make electrons heavier are left out."], "structure": {"cell": {"a": 16.268, "b": 4.395, "c": 7.368, "beta": 107.97}, "sites": [["La", "4i", 0.3444, 0, 0.0588], ["La", "4i", 0.406, 0, 0.6162], ["Ni", "4i", 0.2112, 0, 0.652], ["In", "2a", 0, 0, 0], ["Ge", "4i", 0.0632, 0, 0.6558], ["Ge", "4i", 0.2165, 0, 0.3019]], "relaxed_in": "r²SCAN", "starting_structure": "a calculated one, made by putting other elements into a structure from the Materials Project or the Crystallography Open Database and relaxing it with the learned potential PET-OMat"}, "values": {"plasma_frequency_eV": 2.21, "rms_fermi_velocity_1e5_m_per_s": 3.31, "resistivity_times_mean_free_path_1e-16_ohm_m2": 35.6, "lowest_plasma_frequency_eV": 1.72, "highest_plasma_frequency_eV": 2.78, "resistivity_times_mean_free_path_along_best_axis_1e-16_ohm_m2": 23.5, "resistivity_times_mean_free_path_along_worst_axis_1e-16_ohm_m2": 55.4}, "ground_state": {"method": "r²SCAN", "program": "dft", "energy_above_hull_meV_per_atom": 22, "magnetic_order": "none"}, "notes_on_the_results": {"notes": ["The plasma frequency is 2.78 eV along b, 1.98 at 23° from [10−1] and 1.72 at 20° from [101], with a root mean square of 2.21. On their own k-mesh, these sums have 0.39 states per eV and atom at the Fermi level.", "The resistivity times λ is 23.5 × 10⁻¹⁶ Ω m² along b, 42.2 at 24° from [10−1] and 55.4 at 19° from [101], with a harmonic mean of 35.6."]}, "run_times": {"this_property": ["r²SCAN single point with band energies, 8 runs (11 atoms, 200 k-points): from 17 s (bands at 95 k-points) to 40 s (bands at 943 k-points) on 16 vCPUs (AMD EPYC), summing to 3.9 min.", "BoltzTraP2, band interpolation and Boltzmann transport, 4 runs (11 atoms, 6 bands): from 2 s (95 irreducible k-points) to 14 s (1,886 irreducible k-points) on 4 vCPUs (Intel Xeon), summing to 22 s.", "Together these used 63 vCPU-minutes."]}}